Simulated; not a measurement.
{"formula": "Nd2Co3Ge5", "space_group": "Ibam", "property": "plasma frequency and Fermi velocity", "method": {"name": "r²SCAN", "program": "Our DFT code and BoltzTraP2 26.3.1", "known_error": "In our tests on 28 metals, its plasma frequencies missed the measured ones by 13% in the median and were mostly too high, most of all in the magnets Fe and FeSn, at 1.7 and 2.6 times the measured."}, "notes": ["BoltzTraP2 interpolated the bands from 6141 irreducible k-points. The sums over the Fermi surface are at 300 K, without spin–orbit coupling. The plasma frequency is Drude's, unscreened. All electrons are taken to have one mean free path λ, which isn't calculated. Correlations that make electrons heavier are left out.", "These are the figures of the magnetic order that is given, and can change much with that order.", "The remaining notes are on the crystal's structure and ground state.", "Nd is calculated as trivalent, with its 4f electrons held in the core, so their moment and levels are left out. Its PAW file is pslibrary's, regenerated with an added f projector that was set by agreement with VASP.", "r²SCAN puts the magnetic metals Cr, Fe and Co too low in energy beside many of their compounds, so one that has been made can seem unstable, most of all where that element is among its competing phases.", "r²SCAN can give a metal moments that are too large, or that the real one lacks, and can choose the wrong order."], "caution": "The crystal's structure or ground state is in some doubt; see the notes after the results.", "structure": {"cell": {"a": 9.72, "b": 11.806, "c": 5.888}, "sites": [["Nd", "8j", 0.2383, 0.367, 0], ["Co", "4a", 0, 0, 0.25], ["Co", "8j", 0.1074, 0.6362, 0], ["Ge", "4b", 0.5, 0, 0.25], ["Ge", "8g", 0, 0.2355, 0.25], ["Ge", "8j", 0.1573, 0.0987, 0]], "relaxed_in": "r²SCAN", "starting_structure": "a calculated one from the Materials Project"}, "values": {"plasma_frequency_eV": 2.59, "rms_fermi_velocity_1e5_m_per_s": 2.87, "resistivity_times_mean_free_path_1e-16_ohm_m2": 23.3, "lowest_plasma_frequency_eV": 2.47, "highest_plasma_frequency_eV": 2.72, "resistivity_times_mean_free_path_along_best_axis_1e-16_ohm_m2": 22.6, "resistivity_times_mean_free_path_along_worst_axis_1e-16_ohm_m2": 24.5, "spin_polarisation_of_current_percent": 22}, "ground_state": {"method": "r²SCAN", "program": "our DFT code", "energy_above_hull_meV_per_atom": 5, "magnetic_order_without_4f_moments": "ferromagnetic", "kind_of_order_is_decided_in_this_method": false}, "notes_on_the_results": {"notes": ["The plasma frequency is 2.72 eV along c, 2.59 along b and 2.47 along a, with a root mean square of 2.59.", "The resistivity times λ is 22.6 × 10⁻¹⁶ Ω m² along c, 22.8 along b and 24.5 along a, with a harmonic mean of 23.3.", "The mean plasma frequency is 2.03 eV for the majority spin and 1.62 eV for the minority spin, which add in squares. In these sums the two spins have 0.23 and 0.30 states per eV and atom, with root-mean-square velocities of 3.38 and 2.38 × 10⁵ m/s. With one relaxation time, the current's spin polarisation is 22%, in favour of the majority spin.", "The remaining notes are on the crystal's structure and ground state.", "The crystal's relaxation began in space group C2/c with 20 atoms in the primitive cell, and ended within 0.03 Å of the higher symmetry of space group Ibam.", "The magnetic order is undecided, since the lowest states are too close to rank with confidence."]}, "run_times": {"this_property": ["Our DFT code, r²SCAN single point with band energies, 29 runs (20 atoms, 320 k-points, spin-polarised): from 58 s (bands at 51 k-points) to 2.9 min (bands at 320 k-points) on 16 vCPUs (AMD EPYC), summing to 55 min.", "BoltzTraP2, band interpolation and Boltzmann transport, 5 runs (20 atoms, 15 bands): from 5 s (283 irreducible k-points) to 25 s (1,976 irreducible k-points) on 4 vCPUs, summing to 53 s.", "BoltzTraP2, band interpolation and Boltzmann transport (20 atoms, 15 bands, 6,141 irreducible k-points): 1.8 min on 32 vCPUs (AMD EPYC).", "Together these used 16 vCPU-hours."]}}